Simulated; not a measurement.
{"formula": "KMgF3", "space_group": "Pm-3m", "property": "the elastic constants, and the bulk, shear and Young's moduli", "method": {"name": "small strains, starting from the crystal as relaxed in r²SCAN+D3", "program": "our DFT code", "run_in": "r²SCAN+D3", "as_run": ["Our DFT code strained the relaxed crystal, in r²SCAN+D3."], "in_general": "The cell is strained slightly along each independent direction, its atoms are relaxed, and the elastic constants are read from the stresses, in the ground state's own method and magnetic order. The moduli are Hill's means for a dense polycrystal at 0 K. They say how a perfect crystal gives at first, and nothing of when it yields or breaks. Our DFT code, VASP or ABINIT gives the forces and stresses, and our own scripts fit the constants to them. Outside our DFT code they also relax the atoms, and they correct VASP's stress for its cutoff."}, "notes": ["Our DFT code strained the relaxed crystal, in r²SCAN+D3."], "values": {"bulk_modulus_in_GPa": 81, "shear_modulus_in_GPa": 53, "Young's_modulus_in_GPa": 131}, "structure": {"cell": {"a": 3.963}, "sites": [["K", "1a", 0, 0, 0], ["Mg", "1b", 0.5, 0.5, 0.5], ["F", "3c", 0, 0.5, 0.5]], "relaxed_in": "r²SCAN+D3", "starting_structure": "a measured one from the Crystallography Open Database"}, "notes_on_the_results": {"notes": ["Elastic constants in GPa (atoms relaxed under strains of about 1%): C₁₁ = 156, C₁₂ = 43.1, C₄₄ = 51.5.", "A polycrystal, by Hill's mean: bulk modulus 80.8 GPa, shear modulus 53.5 GPa, Young's modulus 131 GPa, Poisson's ratio 0.23."]}, "run_times": {"this_calculation": ["Our DFT code, r²SCAN+D3 relaxation in a fixed cell for the elastic constants, 2 runs (5 atoms, 250 k-points, 1 step): 4 s each on 4 vCPUs (AMD EPYC)."]}}